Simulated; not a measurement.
{"formula": "SrY2S4", "space_group": "Fd-3m", "property": "Bader charges", "method": {"name": "r²SCAN+rVV10, with Bader's analysis of the density", "program": "our DFT code", "known_error": "In our tests on over 100 crystals, our DFT code's and VASP's mean charges of an element differed by 0.01 e in the median, and by about 0.3 e at most, in perchlorates, where our DFT code's match a calculation with all the electrons."}, "notes": ["A Bader charge is not an oxidation state: in a salt it's usually smaller, and in an alloy it also counts how the atoms share the space.", "Our own script averages the atoms' charges, and gives any maximum of the density on a bond between two like atoms of a non-metal or metalloid to those atoms.", "The remaining notes are on the crystal's structure and ground state.", "The gap in r²SCAN+rVV10 is typically 20 to 30% too narrow, by our tests."], "caution": "The crystal's structure or ground state is in some doubt; see the notes after the results.", "structure": {"origin_choice": 2, "cell": {"a": 11.644}, "sites": [["Sr", "8a", 0.125, 0.125, 0.125], ["Y", "16d", 0.5, 0.5, 0.5], ["S", "32e", 0.2646, 0.2646, 0.2646]], "relaxed_in": "r²SCAN+rVV10", "starting_structure": "a calculated one from the Open Quantum Materials Database"}, "values": {"mean_charges_e": {"Sr": 1.56, "Y": 2.06, "S": -1.42}, "mean_basin_volumes_Å3": {"Sr": 22.0, "Y": 14.7, "S": 36.3}}, "ground_state": {"method": "r²SCAN+rVV10", "program": "our DFT code", "energy_above_hull_meV_per_atom": 107, "magnetic_order": "none"}, "notes_on_the_results": {"notes": ["The remaining notes are on the crystal's structure and ground state.", "The crystal lies 107 meV per atom above another structure of this formula, one from the Materials Project in space group Pnma."]}, "run_times": {"this_property": ["Our DFT code, r²SCAN+rVV10 single point with Bader charges (14 atoms, 5×5×5 k-mesh): 32 s on 4 vCPUs (Intel Xeon)."]}}